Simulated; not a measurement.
{"formula": "TlAgFe2I8", "space_group": "C2/m", "property": "Bader charges", "method": {"name": "r²SCAN+U+rVV10 (U = 2.5 eV on Fe), with Bader's analysis of the density", "program": "our DFT code", "known_error": "In our tests on over 100 crystals, our DFT code's and VASP's mean charges of an element differed by 0.01 e in the median, and by about 0.3 e at most, in perchlorates, where our DFT code's match a calculation with all the electrons."}, "notes": ["Sites are numbered by element in the order of the structure's list, and are given only where an element's atoms differ by 0.05 e or more.", "A Bader charge is not an oxidation state: in a salt it's usually smaller, and in an alloy it also counts how the atoms share the space.", "Our own script averages the atoms' charges, and gives any maximum of the density on a bond between two like atoms of a non-metal or metalloid to those atoms.", "The values leave out spin–orbit coupling.", "The remaining notes are on the crystal's structure and ground state.", "In our tests on five chlorides and bromides, the gap in r²SCAN with a U was up to 1.5 eV too narrow.", "With spin–orbit coupling a gap in r²SCAN+U+rVV10 is usually too narrow, so it needn't be nearer the real one than the gap without.", "r²SCAN+U+rVV10 can choose the wrong magnetic order, or give one to a crystal that really has none."], "caution": "The crystal's structure or ground state is in some doubt; see the notes after the results.", "values": {"mean_charges_e": {"Tl": 0.64, "Ag": 0.42, "Fe": 1.13, "I": -0.42}, "charges_of_unlike_sites_e": {"I1": -0.38, "I2": -0.45, "I3": -0.42}, "mean_basin_volumes_Å3": {"Tl": 34.6, "Ag": 20.4, "Fe": 14.4, "I": 47.6}}, "structure": {"cell": {"a": 11.652, "b": 8.295, "c": 9.882, "beta": 95.23}, "sites": [["Tl", "2a", 0, 0, 0], ["Ag", "2c", 0, 0, 0.5], ["Fe", "4i", 0.3831, 0, 0.7256], ["I", "4i", 0.2522, 0, 0.505], ["I", "4i", 0.2939, 0, 0.9512], ["I", "8j", 0.0176, 0.2522, 0.7222]], "relaxed_in": "r²SCAN+U+rVV10 (U = 2.5 eV on Fe)", "starting_structure": "a calculated one from the Alexandria database"}, "ground_state": {"method": "r²SCAN+U+rVV10", "program": "our DFT code", "energy_above_hull_meV_per_atom": 82, "magnetic_order": "antiferromagnetic"}, "notes_on_the_results": {"notes": ["The basins leave out 2% of the cell, where the density is under 0.001 electrons per bohr³.", "The remaining notes are on the crystal's structure and ground state.", "In its magnetic order, a distortion shifts atoms by up to 0.02 Å, which is averaged out in the structure that is given.", "The ground state's band edges weren't searched for again with spin–orbit coupling, so its gap with that may be too wide."]}, "run_times": {"this_property": ["Our DFT code, r²SCAN+U+rVV10 single point with Bader charges (24 atoms, 64 k-points, spin-polarised): 4.5 min on 16 vCPUs (Intel Xeon)."]}}